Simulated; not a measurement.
{"title": "On CoCl₂(10-14) with one added CoCl₂ unit, one Co atom takes 2 OCH₃ in exchange for the surface's halide", "sort": "ligand exchange", "process": "A model of a step in thermal atomic layer etching. Materials and reagents are varied systematically, so this pair needn't be a known or workable etch.", "surface": "CoCl₂(10-14) with one added CoCl₂ unit. The reacting atom is the added Co. As prepared it has 4 Cl as neighbours, of which 1 Cl is terminal. But the starting surface here is a rebuilt form that a search found, 0.15 eV below the prepared one in r²SCAN+rVV10, in which the Co atom has moved 2.9 Å and has 4 Cl as neighbours.", "notation": "Each energy is that of its equation's right side less the left, so it's negative where energy is released. What isn't in square brackets is a gas.", "series": [{"series": "On chlorides, heavier halides and chlorinated surfaces, a metal atom takes 2 OCH₃ in exchange for the surface's halide", "what_changes": "the surface", "here": "CoCl₂(10-14) with one added CoCl₂ unit"}, {"series": "On CoCl₂(10-14) with one added CoCl₂ unit, one Co atom takes 2 of an anionic ligand in exchange for the surface's halide", "what_changes": "the ligand", "here": "OCH₃"}, {"series": "On CoCl₂(10-14) with one added CoCl₂ unit, one Co atom takes one OCH₃ after another", "what_changes": "their number", "here": 2}, {"series": "On chlorides, heavier halides and chlorinated surfaces, a metal atom takes as many OCH₃ as its valence", "what_changes": "the surface", "here": "CoCl₂(10-14) with one added CoCl₂ unit"}], "method": {"slab": "The slab was cut from the crystal, at r²SCAN+rVV10's lattice, as a stoichiometric and nonpolar one whose ending the learned potential PET-MAD chose. Both its sides were relaxed in r²SCAN+rVV10 before its lowest atoms were held. One formula unit was then put on top, in the lowest place that the potential found, as a model of a rough surface. Its ions start in high spin, all parallel. The searches for lower electronic states keep that order, and no Hubbard U is used. For this record DFT relaxed all but the 18 held atoms of the slab's 75 (Co₂₅Cl₅₀), in a periodic cell of 12.70 by 12.70 Å at 67° (1.49 nm²) that is 30 Å high.", "dft": "Plane-wave PAW DFT in our DFT code, with a cutoff of 570 eV (around which the plane waves fade out), the Γ point alone, Gaussian smearing of 0.02 eV and a dipole correction. Each gas is one molecule in a box, at the same cutoff. Structures were converged on r²SCAN+rVV10's own forces, to 0.03 eV/Å unless a doubt says otherwise, by our optimiser, in which a learned potential only chooses the next point. Each energy is then a single point with a search for lower electronic states, magnetic ones included. The values in HSE06-D3(BJ), rev-vdW-DF2, RPBE and ωB97M-V are such single points on r²SCAN+rVV10's structures, and not those methods' own minima or saddles. RPBE has no dispersion term, so can put a state that dispersion binds, as it does a large adsorbed molecule, far too high.", "search": "Each changed surface was searched with the potential PET-MAD-S 1.6, learned from r²SCAN without spin, with D3(BJ) added, in 240 to 480 relaxations from random starts, short hot dynamics, ligands placed anew and hops of anions. That potential was shown Mg in place of Co, and Zn for the reacting atom. The lowest forms were then annealed and ranked again by a second learned potential, for further starts. Only forms in which every ligand is whole and bonded to the reacting atom, and no other metal atom has moved by over 1.6 Å, were counted. Those counts include a deeper search, from new starts and with more moves of anions, for the surface with 2 OCH₃ on its Co atom and 2 Cl fewer and the surface without its Co atom and 2 Cl. The vacancy was also searched without the limit on moves, which gained 0.1 eV at most. More starts were then made from these states' forms and their relatives' (with other ligands, or more or fewer, on this slab or a like one), and most were first relaxed and ranked with a second learned potential. Such a start led DFT to the given form of [the starting surface]. This record's counts and times leave out that ranking, and the starts that weren't kept. Molecules' shapes and spins were searched with the learned potential OrbMol-v2. DFT relaxed the lowest one or few of each, and its own lowest is given. A lower form may exist.", "crystal": "The bulk crystal is CoCl₂ in the space group R-3m, relaxed in r²SCAN+rVV10, with a 7×7×7 mesh of k-points. It starts as a ferromagnet, and its largest moment in μB ends at 2.7 in HSE06-D3(BJ), 2.5 in RPBE, 2.5 in rev-vdW-DF2, 2.6 in r²SCAN+rVV10 and 2.7 in ωB97M-V."}, "known_errors": ["This sort missed our check against the temperatures at which chlorosilanes and TiCl₄ begin to etch fluoride powders, which tests only an order. Over 17 cases, the energy of an atom's whole removal from one flat face in r²SCAN+rVV10 put 28 of 38 like pairs (74%) in the measured order, where the mark was 75% and chance gives 50%. Those cases rest on seven slabs, and no other ligand or sort of surface was tested.", "A search with twice the effort and another seed led DFT to a form of one of the changed surfaces over 0.1 eV lower in 11 of 46 repeated cases (by up to 1.33 eV). Those repeats were made without any deeper search. On halides, slabs with 1.5 to 2.1 times the atoms changed 12 cases' energies by 0.076 eV on average (2.1% of their mean size), and by at most 0.22. VASP, on the same structures and where it found the same total moments, changed 26 cases' energies by 0.035 eV on average (1.3% of their mean size), and by at most 0.18. A finer k-mesh changed 24 cases' energies by 0.007 eV on average (0.2% of their mean size), and by at most 0.08.", "With two or more ligands on the atom, one search alone can miss a far lower form. ", "Molecules and crystals passed our check of the changes between like cases, against measured or tabulated enthalpies, which include the vibrations that these energies lack. r²SCAN+rVV10's mean errors, with their shares of the enthalpies' mean size, were 0.17 eV (5%) for 19 sublimations of halides, 0.10 eV (9%) for 13 gaseous dimers and adducts, 0.31 eV (33%) for 9 gas reactions that each exchange two to four F for Cl (half of it from InF₃ alone) and 0.33 eV (35%) for 4 reactions that form gaseous acetylacetonates. In the first two groups its values mostly lie above the enthalpies. On r²SCAN+rVV10's structures the four shares were 4, 8, 50 and 52% in HSE06-D3(BJ); 11, 10, 39 and 46% in rev-vdW-DF2; 43, 42, 41 and 53% in RPBE; 4, 5, 35 and 24% in ωB97M-V.", "Energies are electronic ones, extrapolated to no smearing, with no zero-point, thermal or entropy terms and no spin–orbit coupling. They hold for this slab and coverage, and the slab's size wasn't varied for this case.", "These are differences between minima. No barrier was calculated, nor any decomposition of the ligands, and each gas is the one written molecule, though some would condense or form larger ones."], "values": [{"quantity": "energy to take up the last ligand from its acid", "definition": "[the surface with 1 OCH₃ on its Co atom and 1 Cl fewer] + CH₃OH → [the surface with 2 OCH₃ on its Co atom and 2 Cl fewer] + HCl", "eV": {"r²SCAN+rVV10": 0.39, "HSE06-D3(BJ)": 0.47, "rev-vdW-DF2": 0.39, "RPBE": 0.54}, "agreement": "The 3 methods with dispersion agree on the sign, and span 0.08 eV, or 21% of r²SCAN+rVV10's value. RPBE, without dispersion, has the same sign as r²SCAN+rVV10."}, {"quantity": "energy for the atom to leave with its ligands", "definition": "[the surface with 2 OCH₃ on its Co atom and 2 Cl fewer] → [the surface without its Co atom and 2 Cl] + Co(OCH₃)₂", "eV": {"r²SCAN+rVV10": 2.3, "HSE06-D3(BJ)": 2.2, "rev-vdW-DF2": 1.87, "RPBE": 0.6}, "agreement": "The 3 methods with dispersion agree on the sign, and span 0.43 eV, or 19% of r²SCAN+rVV10's value. RPBE, without dispersion, has the same sign as r²SCAN+rVV10."}, {"quantity": "energy for the atom to leave as its plain halide", "definition": "[the starting surface] → [the surface without its Co atom and 2 Cl] + CoCl₂", "eV": {"r²SCAN+rVV10": 1.56, "HSE06-D3(BJ)": 1.38, "rev-vdW-DF2": 1.44, "RPBE": 0.37, "ωB97M-V": 1.33}, "agreement": "The 4 methods with dispersion agree on the sign, and span 0.23 eV, or 15% of r²SCAN+rVV10's value. RPBE, without dispersion, has the same sign as r²SCAN+rVV10."}, {"quantity": "energy of the whole removal from this site", "definition": "[the starting surface] + 2 CH₃OH → [the surface without its Co atom and 2 Cl] + Co(OCH₃)₂ + 2 HCl", "eV": {"r²SCAN+rVV10": 3.0, "HSE06-D3(BJ)": 3.05, "rev-vdW-DF2": 2.65, "RPBE": 1.76, "ωB97M-V": 2.98}, "agreement": "The 4 methods with dispersion agree on the sign, and span 0.40 eV, or 13% of r²SCAN+rVV10's value. RPBE, without dispersion, has the same sign as r²SCAN+rVV10."}, {"quantity": "energy of the whole removal from the bulk crystal", "definition": "[one Co atom's share of the bulk crystal] + 2 CH₃OH → Co(OCH₃)₂ + 2 HCl", "eV": {"r²SCAN+rVV10": 3.74, "HSE06-D3(BJ)": 4.02, "rev-vdW-DF2": 3.1, "RPBE": 2.16, "ωB97M-V": 4.03}, "agreement": "The 4 methods with dispersion agree on the sign, and span 0.93 eV, or 25% of r²SCAN+rVV10's value. RPBE, without dispersion, has the same sign as r²SCAN+rVV10."}], "notes": ["With 2 OCH₃, a form with a ligand on a neighbouring atom may lie lower.", "In RPBE and rev-vdW-DF2 a slab has next to no gap where r²SCAN+rVV10 gives it one, so those values are less sure.", "HSE06-D3(BJ)'s values are less sure, since the program warned of the starting surface, the surface with 1 OCH₃ on its Co atom and 1 Cl fewer, the surface with 2 OCH₃ on its Co atom and 2 Cl fewer and the surface without its Co atom and 2 Cl (dispersion reference change)."], "states": {"about": "All of these are r²SCAN+rVV10's, unless a key names another method. An atom's number is its place in the cell, and a bonded neighbour is any atom within about 1.3 times the sum of the covalent radii. Atoms' moments are Hirshfeld's. A slab's gap and edges are those of the whole thin slab at its k-points, surface states and underside included, so they aren't the material's own. Where a molecule has no bound empty level, its LUMO is a state of its box. The dipole is the whole cell's, and is positive where its positive end is on top. Numbers differ from state to state. Positions are those of the reacting atom, its ligands and their bonded neighbours, or of the atoms around a vacancy, with the vacuum along +z.", "each": [{"state": "the starting surface", "formula": "Co₂₅Cl₅₀", "other_starts_relaxed_by_dft_lie_higher_by_eV": [0.15], "bonded_neighbours_Å": {"Co73": "Cl74 2.19, Cl75 2.19, Cl63 2.30, Cl45 2.39"}, "bonds_that_tie_it_to_the_surface_Å": {"Co73": [2.19, 2.19, 2.3, 2.39]}, "bader_charges_e": {"Co73": 1.1}, "moments_muB": {"cell": 75.0, "Co73": 2.51, "sizes on the other Co": "2.62 to 2.64"}, "gap_eV": {"r²SCAN+rVV10": 1.24, "HSE06-D3(BJ)": 3.71}, "band_edges_from_the_vacuum_eV": {"r²SCAN+rVV10": {"highest_filled": -6.59, "lowest_empty": -5.35}, "HSE06-D3(BJ)": {"highest_filled": -7.79, "lowest_empty": -4.08}}, "dipole_e_Å": -0.15, "positions_Å": "Cl45 9.24 -4.32 13.93; Cl63 7.39 -1.58 14.16; Co73 8.33 -3.00 15.70; Cl74 10.11 -1.91 16.36; Cl75 6.64 -4.23 16.36"}, {"state": "the surface with 1 OCH₃ on its Co atom and 1 Cl fewer", "formula": "Co₂₅CH₃OCl₄₉", "other_starts_relaxed_by_dft_lie_higher_by_eV": [0.0, 0.0, 0.22], "bonded_neighbours_Å": {"Co72": "O75 1.96, Cl74 2.18, Cl73 2.18, Cl45 2.48"}, "bonds_that_tie_it_to_the_surface_Å": {"Co72": [2.18, 2.18, 2.48]}, "ligands'_bonds_to_metal_atoms_Å": ["OCH₃: O75–Co15 2.13, O75–Co17 2.13, O75–Co72 1.96"], "rise_from_its_starting_place_Å": 0.15, "bader_charges_e": {"Co72": 1.14, "O75": -1.18, "sum over the ligands": -0.6}, "moments_muB": {"cell": 75.0, "Co72": 2.54, "O75": 0.22, "sizes on the other Co": "2.62 to 2.65"}, "gap_eV": {"r²SCAN+rVV10": 1.02, "HSE06-D3(BJ)": 3.85}, "dipole_e_Å": -0.12}, {"state": "the surface with 2 OCH₃ on its Co atom and 2 Cl fewer", "formula": "Co₂₅C₂H₆O₂Cl₄₈", "other_starts_relaxed_by_dft_lie_higher_by_eV": [0.0, 0.0, 0.0, 0.05], "bonded_neighbours_Å": {"Co72": "O79 1.83, O74 1.98, Cl73 2.15"}, "bonds_that_tie_it_to_the_surface_Å": {"Co72": [2.15]}, "ligands'_bonds_to_metal_atoms_Å": ["OCH₃: O74–Co15 2.17, O74–Co17 2.08, O74–Co72 1.98", "OCH₃: O79–Co15 1.97, O79–Co72 1.83"], "rise_from_its_starting_place_Å": 0.31, "bader_charges_e": {"Co72": 1.2, "O74": -1.18, "O79": -1.18, "sum over the ligands": -1.19}, "moments_muB": {"cell": 75.0, "Co72": 2.6, "O74": 0.21, "O79": 0.2, "sizes on the other Co": "2.62 to 2.65"}, "gap_eV": {"r²SCAN+rVV10": 1.08, "HSE06-D3(BJ)": 3.88}, "band_edges_from_the_vacuum_eV": {"r²SCAN+rVV10": {"highest_filled": -5.76, "lowest_empty": -4.67}, "HSE06-D3(BJ)": {"highest_filled": -7.19, "lowest_empty": -3.3}}, "dipole_e_Å": 0.37, "positions_Å": "Co15 9.85 -1.98 13.97; Co17 6.76 -3.97 13.92; Co72 8.35 -3.03 16.02; Cl73 6.72 -4.33 16.53; O74 7.73 -2.17 14.34; C75 6.94 -0.98 14.37; H76 6.02 -1.13 14.95; H77 6.66 -0.71 13.35; H78 7.51 -0.16 14.80; O79 10.02 -2.27 15.92; C80 10.89 -1.66 16.86; H81 10.52 -1.83 17.88; H82 11.88 -2.10 16.76; H83 10.94 -0.59 16.68"}, {"state": "CH₃OH", "formula": "CH₄O", "bonded_neighbours_Å": {"H1": "O2 0.96"}, "bader_charges_e": {"H1": 0.56, "O2": -1.11}}, {"state": "HCl", "formula": "HCl", "bonded_neighbours_Å": {"H1": "Cl2 1.28"}, "bader_charges_e": {"H1": 0.29, "Cl2": -0.29}}, {"state": "the surface without its Co atom and 2 Cl", "formula": "Co₂₄Cl₄₈", "other_starts_relaxed_by_dft_lie_higher_by_eV": [1.27], "bonded_neighbours_Å": {"Cl62": "Co15 2.32, Co17 2.32", "Cl45": "Co7 2.42, Co17 2.49, Co15 2.49", "Co17": "Cl62 2.32, Cl63 2.32, Cl47 2.35, Cl49 2.49, Cl45 2.49", "Co15": "Cl62 2.32, Cl72 2.32, Cl44 2.35, Cl60 2.49, Cl45 2.49", "Cl72": "Co10 2.32, Co15 2.32", "Co10": "Cl61 2.32, Cl72 2.32, Cl58 2.35, Cl60 2.49, Cl59 2.49"}, "moments_muB": {"cell": 72.0, "sizes on the other Co": "2.62 to 2.64"}, "gap_eV": {"r²SCAN+rVV10": 1.56, "HSE06-D3(BJ)": 3.9}, "dipole_e_Å": 0.01, "positions_Å": "Co10 17.50 11.90 13.64; Co15 14.56 9.95 13.64; Co17 11.62 8.00 13.64; Cl45 14.06 7.51 13.74; Cl62 12.31 10.15 14.15; Cl72 15.25 12.10 14.15"}, {"state": "Co(OCH₃)₂", "formula": "CoC₂H₆O₂", "other_starts_relaxed_by_dft_lie_higher_by_eV": [0.0, 0.01], "bonded_neighbours_Å": {"Co1": "O2 1.71, O7 1.71"}, "bader_charges_e": {"Co1": 1.12, "O2": -1.18, "O7": -1.18}, "moments_muB": {"molecule": 3.0, "Co1": 2.45, "O2": 0.23, "O7": 0.23}, "homo_lumo_gap_eV": {"r²SCAN+rVV10": 1.82, "HSE06-D3(BJ)": 4.28}, "positions_Å": "Co1 8.47 8.00 9.98; O2 7.95 7.80 8.37; C3 7.47 7.07 7.29; H4 6.46 7.40 7.03; H5 8.11 7.22 6.41; H6 7.44 6.00 7.51; O7 9.00 8.19 11.60; C8 9.50 8.92 12.67; H9 8.91 8.72 13.57; H10 10.54 8.64 12.87; H11 9.46 10.00 12.47"}, {"state": "CoCl₂", "formula": "CoCl₂", "bonded_neighbours_Å": {"Co1": "Cl2 2.06, Cl3 2.06"}, "bader_charges_e": {"Co1": 1.06, "Cl3": -0.53}, "moments_muB": {"molecule": 3.0, "Co1": 2.58, "Cl2": 0.21, "Cl3": 0.21}}]}, "run_times": ["r²SCAN+rVV10 relaxation in our DFT code, with the learned potential PET-MAD choosing the steps, 16 runs (72 to 83 atoms): 349 to 3,071 s each on 16 vCPUs (AMD EPYC, AMD EPYC 9755, Intel Xeon).", "r²SCAN+rVV10 single point in our DFT code, with a search for lower electronic states, 16 runs (72 to 83 atoms): 265 to 979 s each on 16 vCPUs (AMD EPYC, AMD EPYC 9755, Intel Xeon).", "search for low forms with the learned potential PET-MAD and D3(BJ), 7 runs (72 to 83 atoms): 666 to 1,340 s each on 16 vCPUs (AMD EPYC, Intel Xeon).", "search for low forms with the learned potential PET-MAD and D3(BJ) (75 atoms): 936 s on 32 vCPUs (AMD EPYC).", "rev-vdW-DF2 single point in our DFT code, with a search for lower electronic states, 5 runs (72 to 83 atoms): 110 to 640 s each on 16 vCPUs (AMD EPYC, AMD EPYC 9755, Intel Xeon).", "RPBE single point in our DFT code, with a search for lower electronic states, 5 runs (72 to 83 atoms): 76 to 450 s each on 16 vCPUs (AMD EPYC, AMD EPYC 9755, Intel Xeon).", "HSE06-D3(BJ) single point in our DFT code, with a search for lower electronic states, 5 runs (72 to 83 atoms): 43 to 47 s each on one H100.", "ωB97M-V single point in our DFT code, with a search for lower electronic states, 2 runs (72 to 75 atoms): 138 to 149 s each on one H100.", "anneals by molecular dynamics, and relaxations with a learned potential, and not DFT, 4 runs (72 to 83 atoms): 70 to 110 s each on one shared H100.", "search for a molecule's low forms with the learned potential OrbMol-v2, 4 runs (2 to 11 atoms): 9 to 39 s each on 8 vCPUs (AMD EPYC, Intel Xeon).", "r²SCAN+rVV10 relaxation of a molecule in our DFT code, with the learned potential OrbMol-v2 choosing the steps, 6 runs (2 to 11 atoms): 13 to 1,772 s each on 16 vCPUs (AMD EPYC, Intel Xeon).", "r²SCAN+rVV10 single point of a molecule in our DFT code, with a search for lower electronic states, 3 runs (2 to 6 atoms): 37 to 79 s each on 8 vCPUs (AMD EPYC).", "rev-vdW-DF2 single point of a molecule in our DFT code, with a search for lower electronic states, 3 runs (2 to 6 atoms): 20 to 40 s each on 8 vCPUs (AMD EPYC).", "RPBE single point of a molecule in our DFT code, with a search for lower electronic states, 3 runs (2 to 6 atoms): 9 to 25 s each on 8 vCPUs (AMD EPYC).", "HSE06-D3(BJ) single point of a molecule in our DFT code, with a search for lower electronic states, 2 runs (2 to 6 atoms): 17 to 24 s each on 8 vCPUs (AMD EPYC).", "ωB97M-V single point of a molecule in our DFT code, with a search for lower electronic states, 2 runs (2 to 6 atoms): 60 to 80 s each on 8 vCPUs (AMD EPYC).", "ωB97M-V single point in our DFT code, with a search for lower electronic states (72 atoms): 126 s on one H200.", "r²SCAN+rVV10 single point of a molecule in our DFT code, with a search for lower electronic states, 3 runs (11 atoms): 181 to 553 s each on 16 vCPUs (Intel Xeon).", "rev-vdW-DF2 single point of a molecule in our DFT code, with a search for lower electronic states (11 atoms): 157 s on 16 vCPUs (Intel Xeon 6975P-C).", "RPBE single point of a molecule in our DFT code, with a search for lower electronic states (11 atoms): 155 s on 16 vCPUs (Intel Xeon).", "HSE06-D3(BJ) single point of a molecule in our DFT code, with a search for lower electronic states (11 atoms): 13 s on one H100.", "ωB97M-V single point of a molecule in our DFT code, with a search for lower electronic states (11 atoms): 181 s on one H100.", "HSE06-D3(BJ) single point of a molecule in our DFT code, with a search for lower electronic states (3 atoms): 17 s on one H200.", "ωB97M-V single point of a molecule in our DFT code, with a search for lower electronic states (3 atoms): 27 s on one H200.", "r²SCAN+rVV10 single point of the bulk crystal in our DFT code, with a search for lower electronic states (3 atoms): 8 s on 16 vCPUs (AMD EPYC).", "rev-vdW-DF2 single point of the bulk crystal in our DFT code, with a search for lower electronic states (3 atoms): 6 s on 16 vCPUs (AMD EPYC).", "RPBE single point of the bulk crystal in our DFT code, with a search for lower electronic states (3 atoms): 6 s on 16 vCPUs (AMD EPYC).", "HSE06-D3(BJ) single point of the bulk crystal in our DFT code, with a search for lower electronic states (3 atoms): 100 s on 16 vCPUs (AMD EPYC).", "ωB97M-V single point of the bulk crystal in our DFT code, with a search for lower electronic states (3 atoms): 30 s on one H200."]}